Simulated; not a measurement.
{"formula": "KInO", "space_group": "C2/m", "property": "core-level shift in X-ray photoemission", "of": {"line": "O 1s", "reference": "IrO₂, in space group 136"}, "method": {"name": "r²SCAN without spin–orbit coupling, with a core electron taken out of one atom in a supercell of 36 atoms, and the valence electrons relaxed (ΔSCF). Our own script subtracts the reference crystal's result", "program": "VASP 6.6.1, with our DFT code and pydefect 0.10.1 for a charged supercell's images", "known_error": "In our tests on 16 lines of oxides with a gap, 11 shifts were 0.4 to 1.5 eV above the measured ones, by 1.1 on average, and the others, which were Ti's and those of the narrow-gap Bi₂O₂Se, were up to 0.8 below them."}, "notes": ["The hole leaves the supercell charged. The screening part includes a correction of +0.41 eV for its periodic images, with the electrons' permittivity of 4.7 to 6.4 that our DFT code gives in r²SCAN.", "Counted from the valence band's top, as the known error's measurements of such crystals are too, a shift tells as much of that top as of the atom's charge. Counted from the Fermi level, as most spectra are, the line would lie higher by up to that top's real distance from the conduction band. The top is r²SCAN's, whose error differs between kinds of state, so a small shift between two crystals with unlike tops may be the functional's.", "A positive shift is a higher binding energy than the reference's. The initial-state part is from the level's depth in the ground state, and the screening part is positive where the hole is screened less well than in the reference. Satellites, vibrations and surfaces are left out.", "The level's depth is from the crystal's own cell, and the screening part from two runs of the supercell with the same settings, with the hole and without. There the hole's atom is a species of its own, and the others may have softer PAW files.", "The reference was calculated at its measured structure.", "The remaining notes are on the crystal's structure and ground state.", "The gap of an oxide of Zn, Cd, In or tetravalent Sn in r²SCAN+rVV10 is often half the real one."], "structure": {"cell": {"a": 12.972, "b": 3.45, "c": 6.205, "beta": 106.19}, "sites": [["K", "4i", 0.1205, 0, 0.3435], ["In", "4i", 0.3549, 0, 0.149], ["O", "4i", 0.2508, 0, 0.7993]], "relaxed_in": "r²SCAN+rVV10", "starting_structure": "a calculated one, made by putting other elements into a structure from the Materials Project or the Crystallography Open Database and relaxing it with the learned potential PET-OMat"}, "values": {"binding_energy_from_the_valence_band_top_eV": 529.32, "binding_energy_shift_eV": -0.68, "initial_state_part_eV": -1.45, "screening_part_eV": 0.77, "counted_from": "the valence band's top", "reference_counted_from": "the Fermi level"}, "ground_state": {"method": "r²SCAN+rVV10", "program": "our DFT code", "energy_above_hull_meV_per_atom": 44, "magnetic_order": "none"}, "run_times": {"this_property": ["Our DFT code, r²SCAN DFPT permittivity and Born charges with their ground state (6 atoms, 240 k-points, further k-points of its own for the field's response): 23 s on 16 vCPUs (Intel Xeon).", "pydefect, image-charge correction: 1 s on 4 vCPUs (AMD EPYC).", "Its runs, timed or not, include those on its reference."]}}